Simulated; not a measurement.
{"formula": "Sr3Sc2TeO9", "space_group": "P-3m1", "property": "Seebeck coefficient against doping and temperature", "of": {"carriers": "holes"}, "method": {"name": "Boltzmann equation at a constant relaxation time, on r²SCAN's bands with spin–orbit coupling", "program": "The DFT code and BoltzTraP2 26.3.1", "known_error": "In our only tests with gaps over 1 eV in r²SCAN, on three oxides and TiCoSb, whose gaps reach 2.2 eV, it fell short of all 14 measured coefficients, typically by a third."}, "notes": ["BoltzTraP2 interpolated the bands from 69 k-points that symmetry leaves distinct, and misses further points near the edges by about 2 meV.", "Each mass is that of one parabolic band with as many holes and the same conductivity or Seebeck coefficient.", "The values without an axis are for grains of all orientations side by side.", "While one sign of carrier conducts, the coefficient depends on how the relaxation time changes with energy, and not on its length. The second set of values has scattering in proportion to the density of states, which in doped crystals missed measurements by more, nearly always falling short, and sometimes had the wrong sign.", "Doping only moves the Fermi level in the static crystal's bands, which is crude at 10²¹ per cm³. Phonon drag and polarons are left out, and whether the crystal can be so doped or so heated isn't calculated.", "The remaining notes are on the crystal's structure and ground state.", "The gap in r²SCAN is typically 20 to 30% too narrow, by our tests."], "caution": "Some of these results are doubtful; see the notes after them.", "values": {"net_doping_per_cm3": [1e+18, 1e+19, 1e+20, 1e+21], "seebeck_coefficient_microvolt_per_K": {"300 K": [599, 403, 228, 123], "600 K": [750, 552, 358, 184], "900 K": [807, 609, 412, 221]}, "seebeck_coefficient_with_scattering_by_density_of_states_microvolt_per_K": {"300 K": [496, 299, 121, 43], "600 K": [630, 432, 242, 105], "900 K": [717, 519, 325, 159]}, "seebeck_coefficient_by_axis_microvolt_per_K": {"a": {"300 K": [593, 397, 220, 116], "600 K": [742, 544, 351, 180], "900 K": [804, 606, 409, 221]}, "c": {"300 K": [652, 457, 290, 159], "600 K": [792, 594, 397, 202], "900 K": [820, 622, 424, 223]}}, "conductivity_over_relaxation_time_1e18_per_ohm_m_s": {"300 K": [0.017, 0.17, 1.6, 14], "600 K": [0.014, 0.14, 1.4, 13], "900 K": [0.012, 0.12, 1.2, 12]}, "conductivity_over_relaxation_time_by_axis_1e18_per_ohm_m_s": {"a": {"300 K": [0.023, 0.23, 2.2, 17], "600 K": [0.018, 0.18, 1.7, 16], "900 K": [0.015, 0.15, 1.5, 14]}, "c": {"300 K": [0.0052, 0.052, 0.53, 7.4], "600 K": [0.0067, 0.067, 0.68, 7.3], "900 K": [0.0066, 0.066, 0.66, 6.6]}}, "fermi_level_below_the_valence_band_top_eV": {"300 K": [-0.11, -0.05, 0.02, 0.12], "600 K": [-0.3, -0.18, -0.06, 0.09], "900 K": [-0.51, -0.34, -0.15, 0.04]}, "conductivity_mass_in_electron_masses": {"300 K": [1.6, 1.6, 1.7, 2.0], "600 K": [2.0, 2.0, 2.0, 2.2], "900 K": [2.3, 2.3, 2.3, 2.4]}, "seebeck_mass_in_electron_masses": {"300 K": [2.3, 2.3, 2.6, 4.7], "600 K": [3.6, 3.7, 3.8, 4.2], "900 K": [3.8, 3.8, 3.8, 3.8]}, "highest_power_factor_over_relaxation_time_1e10_W_per_m_K2_s": {"300 K": 21, "600 K": 44, "900 K": 57}, "doping_at_that_power_factor_per_cm3": {"300 K": 1e+21, "600 K": 1e+21, "900 K": 1e+21}, "seebeck_coefficient_at_that_power_factor_microvolt_per_K": {"300 K": 123, "600 K": 184, "900 K": 221}, "gap_of_these_bands_eV": 4.13}, "structure": {"cell": {"a": 5.71, "c": 7.01}, "sites": [["Sr", "1a", 0, 0, 0], ["Sr", "2d", "1/3", "2/3", 0.3109], ["Sc", "2d", "1/3", "2/3", 0.8385], ["Te", "1b", 0, 0, 0.5], ["O", "3e", 0.5, 0, 0], ["O", "6i", 0.1582, 0.8418, 0.6572]], "relaxed_in": "r²SCAN", "starting_structure": "a guess, made by putting other elements into another crystal's structure, and relaxing or resizing it with learned potentials"}, "ground_state": {"method": "r²SCAN", "program": "dft", "energy_above_hull_meV_per_atom": 0, "magnetic_order": "none"}, "notes_on_the_results": {"notes": ["The bands have a gap of 4.13 eV, against a gap of 4.13 eV without spin–orbit coupling.", "Within 0.3 eV of their top, the valence bands have maxima at A (one valley), at A (one valley, 0.11 eV lower) and at A (one valley, 0.12 eV lower). Valleys with a barrier of under 15 meV between them count as one.", "The highest power factor is sought among the dopings of 10¹⁷ to 10²¹ per cm³ that give the coefficient the carriers' own sign, and leave the Fermi level within 0.5 eV of the gap. At 300, 600 and 900 K it is still rising at one of those limits."]}, "run_times": {"this_property": ["r²SCAN+SOC single point with band energies, 2 runs (15 atoms, 4×4×4 k-mesh): 13 s (bands at 31 k-points) and 21 s (bands at 74 k-points) on 16 vCPUs (AMD EPYC).", "BoltzTraP2, band interpolation and Boltzmann transport (15 atoms, 12 bands, 69 irreducible k-points): 4 s on 4 vCPUs (AMD EPYC).", "BoltzTraP2, band interpolation and search for valleys (15 atoms, 12 bands, 69 irreducible k-points): 2 s on 4 vCPUs (AMD EPYC).", "Together these used 9.5 vCPU-minutes."]}}